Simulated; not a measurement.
{"formula": "RbZnP3O9", "space_group": "R32", "property": "Bader charges", "method": {"name": "r²SCAN, with Bader's analysis of the density", "program": "our DFT code", "known_error": "In our tests on over 100 crystals, our DFT code's and VASP's mean charges of an element differed by 0.01 e in the median, and by about 0.3 e at most, in perchlorates, where our DFT code's match a calculation with all the electrons."}, "notes": ["Sites are numbered by element in the order of the structure's list, and are given only where an element's atoms differ by 0.05 e or more.", "A Bader charge is not an oxidation state: in a salt it's usually smaller, and in an alloy it also counts how the atoms share the space.", "Our own script averages the atoms' charges, and gives any maximum of the density on a bond between two like atoms of a non-metal or metalloid to those atoms.", "The remaining notes are on the crystal's structure and ground state.", "The gap in r²SCAN is typically 20 to 30% too narrow, by our tests."], "structure": {"cell": {"a": 10.273, "c": 7.351}, "sites": [["Rb", "3a", 0, 0, 0], ["Zn", "3b", 0, 0, 0.5], ["P", "9d", 0.4298, 0, 0], ["O", "9e", 0.3422, 0, 0.5], ["O", "18f", 0.0921, 0.9033, 0.3342]], "relaxed_in": "r²SCAN", "starting_structure": "a calculated one from the Materials Cloud three-dimensional crystals database, as copied in the data set Massive Atomic Diversity"}, "values": {"mean_charges_e": {"Rb": 0.92, "Zn": 1.5, "P": 3.87, "O": -1.56}, "charges_of_unlike_sites_e": {"O1": -1.61, "O2": -1.53}, "mean_basin_volumes_Å3": {"Rb": 27.3, "Zn": 8.4, "P": 3.0, "O": 16.9}}, "ground_state": {"method": "r²SCAN", "program": "our DFT code", "energy_above_hull_meV_per_atom": 8, "magnetic_order": "none"}, "notes_on_the_results": {"notes": ["The basins leave out 12% of the cell, where the density is under 0.001 electrons per bohr³.", "The remaining notes are on the crystal's structure and ground state.", "The crystal lies 8 meV per atom above another structure of this formula, one from OQMD in space group R3."]}, "run_times": {"this_property": ["Our DFT code, r²SCAN single point with Bader charges (14 atoms, 6×6×6 k-mesh): 25 s on 4 vCPUs (AMD EPYC)."]}}